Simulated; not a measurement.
{"formula": "C8H10", "space_group": "P2_1/c", "property": "refractive index and optical absorption", "method": {"name": "r²SCAN+rVV10 by independent particles, moved to HSE06's gap, without excitons, local fields, phonons or spin–orbit coupling", "program": "dft", "known_error": "In our tests on three crystals of molecules or rare-gas atoms the refractive index was 6 to 9% too high, partly because their relaxed cells are denser than the measured ones."}, "notes": ["Local fields, which are strong in a molecule or a molecular ion, would lower the index most along its bonds, and can halve the birefringence.", "The onsets rest on HSE06's gap, which is too narrow in such crystals, and leave out excitons, which lower a real edge and so take back much of that error, or reverse it. In our two tests, that gap lay 0.3 and 0.4 eV above the measured edge of absorption.", "The remaining notes are on the crystal's structure and ground state.", "In a crystal of molecules, the gap in r²SCAN+rVV10 was typically 35 to 45% narrower than by G₀W₀ in our tests."], "structure": {"cell": {"a": 5.417, "b": 14.311, "c": 8.666, "beta": 115.91}, "sites": [["C", "4e", 0.012, 0.1162, 0.4154], ["C", "4e", 0.0401, 0.1786, 0.165], ["C", "4e", 0.1549, 0.1654, 0.3416], ["C", "4e", 0.1855, 0.5955, 0.7112], ["C", "4e", 0.2204, 0.6436, 0.4412], ["C", "4e", 0.2481, 0.5817, 0.1885], ["C", "4e", 0.3396, 0.6537, 0.6332], ["C", "4e", 0.3632, 0.5959, 0.3649], ["H", "4e", 0.0252, 0.1205, 0.8341], ["H", "4e", 0.1007, 0.1055, 0.5528], ["H", "4e", 0.1543, 0.2162, 0.1085], ["H", "4e", 0.1769, 0.5217, 0.6768], ["H", "4e", 0.2835, 0.6011, 0.851], ["H", "4e", 0.3346, 0.7271, 0.6676], ["H", "4e", 0.363, 0.5442, 0.1323], ["H", "4e", 0.3569, 0.1937, 0.4219], ["H", "4e", 0.4331, 0.069, 0.0551], ["H", "4e", 0.4448, 0.1324, 0.8111]], "relaxed_in": "r²SCAN+rVV10", "starting_structure": "a measured one from the Crystallography Open Database"}, "values": {"refractive_index_at_long_wavelengths": 1.73, "electronic_permittivity": 3.0, "refractive_index_at_589_nm": 1.77, "refractive_index_at_589_nm_by_polarisation": {"along b": 1.63, "at 5° from a": 1.78, "nearly perpendicular to the ab plane": 1.88}, "birefringence_at_long_wavelengths": 0.223, "birefringence_at_589_nm": 0.249, "abbe_number": 27, "onset_of_direct_absorption_at_1_per_μm_eV": 5.27, "onset_above_band_gap_eV": 0.03, "onset_of_direct_absorption_at_10_per_μm_eV": 5.35, "direct_absorption_at_589_nm_per_μm": 0, "efficiency_of_an_ideal_solar_cell_0.5_μm_thick_by_direct_absorption_percent": 0.0}, "ground_state": {"method": "r²SCAN+rVV10", "program": "dft", "energy_above_hull_meV_per_atom": 100, "magnetic_order": "none"}, "notes_on_the_results": {"notes": ["Every transition is moved up by 0.76 eV, which makes the least direct gap 5.27 eV, as in HSE06. The band gap in HSE06 is 5.24 eV, and without phonons nothing is absorbed between the two.", "The transition across r²SCAN+rVV10's least direct gap, at Γ, is allowed: its Kane energy 2|p|²/m is 1.18 eV, as a mean over polarisations.", "The polarisations' onsets lie close together: their spread, from where one reaches 1 per μm to where all do, is 0.02 eV.", "Up to 12 eV, the mean ε₂, smoothed by 0.1 eV, has a peak of 7.8 at 6.0 eV.", "The remaining notes are on the crystal's structure and ground state.", "Its volume ends 9% smaller than in the measured structure from which it began. The calculation leaves out thermal and zero-point expansion."]}, "run_times": {"this_property": ["HSE06 single point with band energies (72 atoms, 12 k-points, bands at 8 k-points): 23 s on 32 vCPUs (Intel Xeon).", "r²SCAN+rVV10 single point with independent-particle optics (72 atoms, 30 k-points, 242 bands, k·p interpolation between the k-points): 29 s on 16 vCPUs (AMD EPYC).", "r²SCAN+rVV10 single point with independent-particle optics (72 atoms, 30 k-points, 1 k-point for the optics, 110 empty bands): 76 s on 16 vCPUs (Intel Xeon).", "Together these used 40 vCPU-minutes."]}}